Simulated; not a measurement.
{"formula": "Y4Ru3Ga", "space_group": "P4/mmm", "property": "Mössbauer parameters", "of": {"nucleus": "99Ru"}, "method": {"name": "r²SCAN", "program": "dft", "known_error": "In our tests its isomer shifts missed 11 measured ones by 0.06 mm/s on average, of a range of 1.9."}, "notes": ["The parameters are for atoms at rest. Velocities are for the γ ray of 89.4 keV. The coupling is eQVzz, for the excited level's tabulated quadrupole moment Q of +231 mb (Stone, IAEA, INDC(NDS)-0833, 2021). A site's number counts its element's sites in the structure's order.", "The isomer shift is against Ru metal, from the density at the nucleus by a straight line that is fitted to the measured shifts of 11 sites. Four of those are complex ions, which we calculated in salts of our own choice. We haven't compared this nucleus's calculated couplings with measured ones."], "values": {"sites": {"Ru1": {"isomer_shift_mm_per_s": -0.19, "quadrupole_coupling_mm_per_s": -0.15, "Vzz_1e21_V_per_m2": -1.97, "asymmetry": 0, "Vzz_axis": "along c"}, "Ru2": {"isomer_shift_mm_per_s": -0.13, "quadrupole_coupling_mm_per_s": -0.36, "Vzz_1e21_V_per_m2": -4.59, "asymmetry": 0, "Vzz_axis": "along c"}, "Ru3": {"isomer_shift_mm_per_s": -0.1, "quadrupole_coupling_mm_per_s": 0.29, "Vzz_1e21_V_per_m2": 3.7, "asymmetry": 0, "Vzz_axis": "along c"}}, "mean_isomer_shift_mm_per_s": -0.14}, "structure": {"cell": {"a": 4.844, "c": 6.93}, "sites": [["Y", "4i", 0, 0.5, 0.241], ["Ru", "1a", 0, 0, 0], ["Ru", "1b", 0, 0, 0.5], ["Ru", "1c", 0.5, 0.5, 0], ["Ga", "1d", 0.5, 0.5, 0.5]], "relaxed_in": "r²SCAN", "starting_structure": "a calculated one from the Alexandria database"}, "ground_state": {"method": "r²SCAN", "program": "dft", "energy_above_hull_meV_per_atom": 46, "magnetic_order": "none"}, "notes_on_the_results": {"notes": ["By Löwdin's projections, Ru1's d orbitals hold 7.54 electrons, and dxy + dx²−y² − (dxz + dyz)/2 − dz² is −0.03, with z along the axis of Vzz; Ru2's d orbitals hold 7.53 electrons, and dxy + dx²−y² − (dxz + dyz)/2 − dz² is +0.01, with z along the axis of Vzz; Ru3's d orbitals hold 7.54 electrons, and dxy + dx²−y² − (dxz + dyz)/2 − dz² is +0.04, with z along the axis of Vzz. These counts move charge from anions to cations, so they compare only between sites with like neighbours, and to about 0.03 electron. A positive imbalance makes Vzz more positive, but uneven p orbitals, which aren't counted, often outweigh it."]}, "run_times": {"this_property": ["r²SCAN single point with electric field gradients (8 atoms, 2,304 k-points): 13 s on 16 vCPUs (AMD EPYC).", "r²SCAN single point with electric field gradients (8 atoms, 1,210 k-points): 21 s on 4 vCPUs (Intel Xeon).", "r²SCAN single point (8 atoms, 500 k-points): 21 s on 4 vCPUs (Intel Xeon).", "Together these used 6.3 vCPU-minutes."]}}